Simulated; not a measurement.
{"formula": "CeFe2GeN", "space_group": "Cmcm", "property": "band gap", "method": {"name": "HSE06, without phonons or spin–orbit coupling", "program": "dft", "known_error": "In our tests HSE06 left no gap in two magnets that are measured to have one of about 1 eV or more."}, "notes": ["The calculation keeps the crystal's symmetry, so it could miss a gap that needs orbitals or charges to order, or atoms to pair.", "The remaining notes are on the crystal's structure and ground state.", "r²SCAN leaves the 4f electron of trivalent Ce at the Fermi level, which can make an insulator a metal. A partly filled 4f shell has several states in r²SCAN, and a calculation can end in one that is up to 0.1 eV per atom above the lowest.", "r²SCAN can give a metal moments that are too large, or that the real one lacks, and can choose the wrong order."], "caution": "The crystal's structure or ground state is in some doubt; see the notes after the results.", "structure": {"cell": {"a": 3.678, "b": 11.083, "c": 7.31}, "sites": [["Ce", "4c", 0, 0.4607, 0.25], ["Fe", "8f", 0, 0.1666, 0.0513], ["Ge", "4c", 0, 0.7337, 0.25], ["N", "4a", 0, 0, 0]], "relaxed_in": "r²SCAN", "starting_structure": "a calculated one, made by putting other elements into a structure from the Materials Project or the Crystallography Open Database and relaxing it with the learned potential PET-OMat"}, "values": {"band_gap_eV": 0.0}, "ground_state": {"method": "r²SCAN", "program": "dft", "energy_above_hull_meV_per_atom": 20, "band_gap_eV": 0.0, "magnetic_order": "ferrimagnetic"}, "notes_on_the_results": {"notes": ["It isn't counted as a half-metal in HSE06: the minority spin has a gap of 0.10 eV, but the Fermi level lies at or beyond its lower edge.", "The remaining notes are on the crystal's structure and ground state.", "In its magnetic order, a distortion shifts atoms by up to 0.03 Å, which is averaged out in the structure that is given."]}, "run_times": {"this_property": ["HSE06 single point with band energies, 2 runs (20 atoms, 48 k-points, bands at 8 k-points, spin-polarised): 38 min to 1.8 h each on 16 vCPUs (Intel Xeon).", "PBEsol+U single point, 2 runs (20 atoms, 8 k-points, spin-polarised): 46 s to 5.8 min each on 4 vCPUs (Intel Xeon).", "PBEsol+U search for the lowest filling of the orbitals (20 atoms, 8 k-points, spin-polarised, light settings): 7.3 min on 4 vCPUs (Intel Xeon).", "Together these used 40 vCPU-hours."]}}